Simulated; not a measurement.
{"formula": "C2H3ON5", "space_group": "P2_1/m", "property": "effective masses", "method": {"name": "r²SCAN+rVV10 without spin–orbit coupling or phonons, as the bare bands' conductivity masses, averaged over each edge's carriers at 300 K", "program": "The DFT code and BoltzTraP2 26.3.1"}, "notes": ["A carrier's mass is the harmonic mean over directions.", "The distance to the next band is the least at one k-point, among the states within 0.1 eV of the edge.", "Coordinates of k are in the reciprocal axes of the conventional cell.", "The remaining notes are on the crystal's structure and ground state.", "In a crystal of molecules, the gap in r²SCAN+rVV10 was typically 35 to 45% narrower than by G₀W₀ in our tests."], "caution": "Some of these results are doubtful; see the notes after them.", "structure": {"cell": {"a": 4.953, "b": 5.886, "c": 7.16, "beta": 100.1}, "sites": [["C", "2e", 0.1524, 0.25, 0.0011], ["C", "2e", 0.1504, 0.25, 0.7935], ["H", "2e", 0.3906, 0.25, 0.2576], ["H", "2e", 0.5753, 0.25, 0.0687], ["H", "2e", 0.7125, 0.25, 0.6998], ["O", "2e", 0.9284, 0.25, 0.0543], ["N", "2e", 0.2281, 0.25, 0.51], ["N", "2e", 0.351, 0.25, 0.6935], ["N", "2e", 0.393, 0.25, 0.1157], ["N", "2e", 0.913, 0.25, 0.6719], ["N", "2e", 0.9634, 0.25, 0.4959]], "relaxed_in": "r²SCAN+rVV10", "starting_structure": "a calculated one from the Materials Cloud three-dimensional crystals database, as copied in the data set Massive Atomic Diversity"}, "values": {"electron_mass_mₑ": 4.2, "electron_masses_by_direction_mₑ": {"at 4° from a": 2.3, "at 4° from the normal to the ab plane": 5.7, "along b": 9.1}, "electron_density_of_states_mass_mₑ": 6.1, "effective_density_of_conduction_states_at_300_K_per_cm3": 3.7e+20, "conduction_bottom_at": "near k = (0, 0.17, 0.5)", "distance_to_the_next_conduction_band_eV": 0.01, "hole_mass_mₑ": 6.3, "hole_masses_by_direction_mₑ": {"along c": 2.8, "along b": 11, "normal to the bc plane": 37}, "hole_density_of_states_mass_mₑ": 16, "effective_density_of_valence_states_at_300_K_per_cm3": 1.6e+21, "valence_top_at": "zone-boundary point k = (0, 0.5, 0)", "distance_to_the_next_valence_band_eV": 0.0}, "ground_state": {"method": "r²SCAN+rVV10", "program": "dft", "energy_above_hull_meV_per_atom": 226, "magnetic_order": "none"}, "notes_on_the_results": {"notes": ["Two bands meet at the valence top, to within 5 meV.", "HSE06 puts the conduction bottom at zone-boundary point k = (0, 0, 0.5), so the electrons' masses may differ from these."], "on_the_method": {"known_error": "We have no test on crystals of molecules or on bands as narrow as its electrons' and holes', whose masses depend strongly on the functional, and whose real carriers often hop as small polarons."}}, "run_times": {"this_property": ["r²SCAN+rVV10 single point with band energies, 6 runs (22 atoms, 40 k-points): from 5 s (bands at 84 k-points) to 11 s (bands at 320 k-points) on 16 vCPUs, summing to 50 s.", "r²SCAN+rVV10 single point with band energies (22 atoms, 40 k-points, bands at 2 k-points): 11 s on 4 vCPUs (Intel Xeon).", "BoltzTraP2, band interpolation and Boltzmann transport (22 atoms, 6 bands, 498 irreducible k-points): 40 s on 4 vCPUs (AMD EPYC).", "Together these used 17 vCPU-minutes."]}}